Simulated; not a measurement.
{"formula": "Re2C", "space_group": "P6_3/mmc", "property": "relaxed structure and ground state", "method": {"name": "LDA", "program": "dft", "in_general": "The crystal is relaxed with density functional theory in a plane-wave PAW code, using LDA, the local density approximation, with spin. DFT starts from a learned potential's guess (PET-MAD or PET-OMat) where that lies near the starting structure, and from the starting structure too where the guess goes far. A few collinear magnetic orders are tried wherever a moment survives, and the relaxation keeps the starting symmetry unless such an order lowers it. All this is at 0 K, for perfectly ordered crystals, without zero-point energy, spin–orbit coupling, a Hubbard U or long-range dispersion forces.", "caveats": ["Its PAW files were made for PBE, and in tests two programs' LDA formation energies typically differed by 0.01 eV per atom, and by 0.02 in oxides."]}, "values": {"volume_Å3_per_atom": 11.23, "density_g_per_cm3": 18.95, "formation_energy_eV_per_atom": -0.121, "band_gap_eV": 0.0, "magnetic_order": "none"}, "structure": {"cell": {"a": 2.82, "c": 9.779}, "sites": [["Re", "4f", "1/3", "2/3", 0.6084], ["C", "2c", "1/3", "2/3", 0.25]], "relaxed_in": "LDA", "starting_structure": "a calculated one from the Materials Project", "before_relaxation": {"space_group": "P6_3/mmc", "cell": {"a": 2.856, "c": 9.863}, "sites": [["Re", "4f", "1/3", "2/3", 0.6083], ["C", "2c", "1/3", "2/3", 0.25]]}}, "notes_on_the_results": {"notes": ["Relaxed Re₂C: space group P6_3/mmc, 6 atoms in the primitive cell, 11.23 Å³ per atom, 18.95 g/cm³", "Neighbours: Re has 3 C at 2.14 Å and 10 Re (3 at 2.67, 1 at 2.77 and 6 at 2.82 Å). C has 6 Re at 2.14 Å [CRe₆ trigonal prism].", "Formation energy: −0.121 eV per atom, from hcp Re (space group P6_3/mmc) and graphite (space group P6_3/mmc).", "Magnetism: no moments. No lower state came from starting with parallel spins.", "Band gap (LDA): none, so it is a metal. The density of states at the Fermi level, averaged over about 0.1 eV, is 0.24 per eV per atom."]}, "run_times": {"this_calculation": ["LDA single point, 5 runs (6 atoms): from 3 s (192 k-points, spin-polarised) to 5 s (588 k-points, spin-polarised, light settings) on 4 vCPUs (AMD EPYC), summing to 19 s.", "LDA relaxation, 2 runs (6 atoms): 6 s (1,620 k-points, 4 steps) and 8 s (676 k-points, 6 steps) on 4 vCPUs (AMD EPYC).", "LDA single point with band energies (6 atoms, 784 k-points, bands at 248 k-points): 6 s on 4 vCPUs (AMD EPYC).", "Together these used 2.6 vCPU-minutes."]}}